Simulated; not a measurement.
{"formula": "TmOI", "space_group": "P4/nmm", "property": "point defect", "of": {"defect": "I vacancy"}, "method": {"name": "HSE06 supercell at one k-point, with the atoms held where r²SCAN+rVV10 left them after a search in PBEsol, and corrected for its size", "program": "VASP 6.6.1, with our DFT code for the band gap and the permittivities, and pydefect 0.10.1 for the correction", "known_error": "Seven anion vacancies' levels were 0.5 eV from measured ones on average."}, "notes": ["Charges from +1 to −1 were calculated, in a supercell of 48 atoms whose images lie 10.9 Å apart. There, at one mean-value k-point, away from Γ, VASP relaxed five defect structures with PBEsol, and then, with r²SCAN+rVV10, the best at each charge that the defect held. A relaxation stops, often at its first step in the second functional, once it is predicted to gain under 4 meV more in the first or 8 meV in the second, and that gain is counted. One that runs out of steps may have up to 50 meV left. The size correction (after Kumagai and Oba) uses a static permittivity of 5.8 to 15.6 by axis.", "The remaining notes are on the crystal's structure and ground state.", "Tm is calculated as trivalent, with its 4f electrons held in the core, so their moment and levels are left out. Its PAW file is pslibrary's, regenerated with an added f projector that was set by agreement with VASP.", "Tm's empty 4f level may really lie below the conduction band, and narrow the gap.", "The gap in r²SCAN+rVV10 is usually too narrow, unless a real 4f level lies inside it.", "With spin–orbit coupling a gap in r²SCAN+rVV10 is usually too narrow, so it needn't be nearer the real one than the gap without.", "The ground state's values with spin–orbit coupling are our DFT code's without it, plus the changes that VASP finds in r²SCAN, since our DFT code can't add it with our PAW files that hold 4f electrons in the core."], "caution": "Some of these results are doubtful; see the notes after them.", "structure": {"origin_choice": 2, "cell": {"a": 3.85, "c": 9.156}, "sites": [["Tm", "2c", 0.25, 0.25, 0.1155], ["O", "2a", 0.75, 0.25, 0], ["I", "2c", 0.25, 0.25, 0.6786]], "relaxed_in": "r²SCAN+rVV10", "starting_structure": "a measured one from the Crystallography Open Database"}, "values": {"host_band_gap_eV": 4.27, "stable_charges": [1, 0, -1], "transition_levels": [{"charges": "+1/0", "above_valence_band_eV": 3.41, "below_conduction_band_eV": 0.87}, {"charges": "0/-1", "above_valence_band_eV": 3.98, "below_conduction_band_eV": 0.29}]}, "ground_state": {"method": "r²SCAN+rVV10", "program": "our DFT code", "energy_above_hull_meV_per_atom": 0, "magnetic_order_without_4f_moments": "none"}, "notes_on_the_results": {"notes": ["VASP then ran HSE06 on three of the defect's structures and on the perfect cell, with the atoms held. Those are the states that were stable in r²SCAN or might become so, and the hybrid hasn't tested any other charge. The valence-band top is the perfect cell's highest level, moved by r²SCAN's step from its k-point to the true top, and the gap of 4.3 eV is HSE06's by our DFT code. These values leave out spin–orbit coupling, which narrows the ground state's gap by 0.22 eV. The 4f electrons of Tm are held in the core, so any band edge, level or trapping that they would bring is left out.", "As the Fermi level rises through the gap, the defect's charge goes from +1 to 0, then −1. (+1/0) lies 3.41 eV above the valence-band top and 0.87 eV below the conduction-band bottom. (0/−1) lies 3.98 eV above the valence-band top and 0.29 eV below the conduction-band bottom.", "Counting from the valence-band top, the study from r²SCAN+rVV10's energies, in the same gap, has (+1/0) at 3.26 eV; (0/−1) at 3.90 eV.", "At a charge of +1, its 5 nearest Tm (at first 3.31 to 4.00 Å away) move about 0.05 Å outwards, its 4 nearest O (at first 3.52 Å away) move about 0.05 Å inwards, and its 4 nearest I (at first 3.85 Å away) move about 0.3 Å inwards. At a charge of 0, with one unpaired electron and 69% of the atoms' spin on four Tm, its 5 nearest Tm (at first 3.31 to 4.00 Å away) move by under 0.05 Å on average, its 4 nearest O (at first 3.52 Å away) move about 0.05 Å outwards, and its 4 nearest I (at first 3.85 Å away) move about 0.2 Å inwards. At a charge of −1, its 5 nearest Tm (at first 3.31 to 4.00 Å away) move about 0.05 Å inwards, its 4 nearest O (at first 3.52 Å away) move about 0.1 Å outwards, and its 4 nearest I (at first 3.85 Å away) move about 0.15 Å inwards.", "HSE06 often makes so wide a gap too narrow, by a few tenths of an eV or, in the widest, by over 2 eV, so levels may lie further from one edge or both than is given, and one just inside the true gap may be missed.", "The remaining notes are on the crystal's structure and ground state.", "Learned potentials relaxed some other structures of this formula and put them higher, and DFT didn't calculate them, so one may still be lower.", "The ground state's band edges weren't searched for again with spin–orbit coupling, so its gap with that may be too wide."]}, "run_times": {"this_property": ["Our DFT code, r²SCAN single point, 2 runs (6 atoms): 8 s (294 k-points) and 10 s (72 k-points) on 4 vCPUs (Intel Xeon).", "Our DFT code, r²SCAN single point with band energies, 3 runs (6 atoms): from 6 s (72 k-points, bands at 13 k-points) to 8 s (72 k-points, bands at 65 k-points) on 4 vCPUs (Intel Xeon), summing to 20 s.", "Our DFT code, HSE06 single point with band energies (6 atoms, 36 k-points, bands at 1 k-point): 10 s on 16 vCPUs (AMD EPYC).", "Our DFT code, r²SCAN DFPT Γ-point phonons, permittivity and Born charges with their ground state (6 atoms, 72 k-points, 480-point k-mesh for the field's response in a reduced basis, 1,536-point k-mesh for the sum of the electric susceptibility): 11 min on 4 vCPUs (Intel Xeon).", "pydefect, finite-size charge corrections, 7 runs: 1 to 2 s each on 4 vCPUs, summing to 12 s.", "Its runs, timed or not, include those on the perfect crystal, and the semilocal search for the defect's structures."]}}